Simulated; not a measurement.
{"formula": "Cr5FeRh6", "space_group": "Immm", "property": "magnetic ground state among collinear orders", "method": {"name": "r²SCAN", "program": "dft", "known_error": "On metals of V to Ni other than oxides and halides in our tests, it told rightly whether a magnet has a net moment or is an antiferromagnet in 82 of 96, made strong magnets' net moments 14% too large on average, and gave moments to 13 of 22 that have no magnetic order. Its competing phases and elements may have used any of our builds. Put on one zero, their energies agreed within 0.13 meV per atom in nine of ten, but about one magnetic run in fifty ended in another state."}, "notes": ["The moments are spins alone, and a site's is that within a sphere whose radius is about 0.4 of its atom's shortest bond.", "A label such as Cr1 counts that element's sites, in the structure's order.", "r²SCAN puts the magnetic metals Cr, Fe and Co too low in energy beside many of their compounds, so one that has been made can seem unstable, most of all where that element is among its competing phases.", "Plain r²SCAN's moments in the antiferromagnetic metals that we tested were about right where the measured ones are large, but 1 to 2 μB too high where those are about 2 μB or less. Plain r²SCAN also gives moments, small or large, to many metals that have no magnetic order.", "r²SCAN's large moments on Cr made several metals' volumes over 5% too large in our tests."], "caution": "Some of these results are doubtful; see the notes after them.", "structure": {"cell": {"a": 3.843, "b": 7.283, "c": 11.548}, "sites": [["Cr", "2a", 0, 0, 0], ["Cr", "4i", 0, 0, 0.3306], ["Cr", "4j", 0.5, 0, 0.1644], ["Fe", "2d", 0.5, 0, 0.5], ["Rh", "4h", 0, 0.2441, 0.5], ["Rh", "8l", 0, 0.2528, 0.1656]], "relaxed_in": "r²SCAN", "starting_structure": "a calculated one from the Alexandria database"}, "values": {"magnetic_order": "antiferromagnetic", "kind_of_order_is_decided_in_this_method": true, "net_moment_μB_per_formula_unit": 0.0, "site_moments_μB": {"Cr1": [2.86, -2.86], "Cr2": [2.82, -2.82], "Cr3": [2.89, -2.89], "Fe": [3.22, -3.22], "Rh1": [0.16, -0.16], "Rh2": [0.08, -0.08]}, "list_of_orders": [{"order": "the ground state's order (spins opposed in all of the Cr1–Cr3 pairs at 2.68 Å, all of the Cr2–Cr3 pairs at 2.76 Å, all of the Cr2–Fe pairs at 2.89 Å and none of the Cr1–Fe pairs at 3.52 Å)", "energy_meV_per_magnetic_atom": -302}, {"order": "spins opposed in all of the Cr1–Cr3 pairs at 2.68 Å, all of the Cr2–Cr3 pairs at 2.76 Å, none of the Cr2–Fe pairs at 2.89 Å and all of the Cr1–Fe pairs at 3.52 Å", "energy_meV_per_magnetic_atom": -233}, {"order": "spins opposed in all of the Cr1–Cr3 pairs at 2.68 Å, none of the Cr2–Cr3 pairs at 2.76 Å, all of the Cr2–Fe pairs at 2.89 Å and none of the Cr1–Fe pairs at 3.52 Å", "energy_meV_per_magnetic_atom": -227}, {"order": "Cr opposed to Fe (spins opposed in none of the Cr1–Cr3 pairs at 2.68 Å, none of the Cr2–Cr3 pairs at 2.76 Å, all of the Cr2–Fe pairs at 2.89 Å and all of the Cr1–Fe pairs at 3.52 Å)", "energy_meV_per_magnetic_atom": -84}, {"order": "parallel spins", "energy_meV_per_magnetic_atom": 0}]}, "ground_state": {"method": "r²SCAN", "program": "dft", "energy_above_hull_meV_per_atom": 4}, "notes_on_the_results": {"notes": ["By their coarse meshes of k-points, the list's energies can be several meV off.", "Spins are opposed in all of the Cr1–Cr3 pairs at 2.70 Å and in all of the Cr2–Cr3 pairs at 2.72 Å. The spins form alternating (001) layers, 1.9 Å apart.", "This is the lowest state found from 54 collinear starts. The list's distances and energies, per Cr or Fe atom, are from rougher runs with fewer k-points, on one structure from earlier in the search, far from the final one. With the two compared states relaxed and with the full k-points, this state lies 181 meV per Cr or Fe atom below parallel spins. The list leaves out further states, from −220 up."]}}